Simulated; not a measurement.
{"formula": "Tl2USnS4", "space_group": "P2/m", "property": "band gap", "method": {"name": "HSE06, without phonons or spin–orbit coupling", "program": "dft", "known_error": "We have no test on such magnets, and in our tests on four magnetic dioxides of actinides HSE06 missed the measured gap by 0.3 eV on average."}, "notes": ["Whether the gap is direct is judged in the zone of the magnetic cell, which is twice as large as the crystal's primitive cell and folds its bands.", "Spin–orbit coupling, which is left out, may narrow this gap.", "In our tests on 202 insulators with thallium, it took 0.15 eV off the gap in the median, and up to 1.0.", "HSE06 with spin–orbit coupling isn't set up here for magnets.", "The remaining notes are on the crystal's structure and ground state.", "A partly filled 5f shell has several states in r²SCAN, and a calculation can end in one that is up to 0.1 eV per atom above the lowest, with another gap and another ranking of the magnetic orders.", "The ground state's moments on uranium are the spins alone, without the orbital moments that spin–orbit coupling brings. The real moments on uranium, and their order, may be quite different, or they may vanish.", "r²SCAN puts the filled 5f levels of uranium too high and the empty ones too low, so the real gap may be much wider than r²SCAN's.", "r²SCAN+rVV10 can choose the wrong magnetic order, or give one to a crystal that really has none."], "values": {"band_gap_eV": 1.29, "gap_type": "indirect", "least_direct_gap_eV": 1.67, "band_gap_with_spin_orbit_eV": null}, "structure": {"cell": {"a": 7.173, "b": 4.105, "c": 7.625, "beta": 107.54}, "sites": [["Tl", "1a", 0, 0, 0], ["Tl", "1e", 0.5, 0.5, 0], ["U", "1f", 0, 0.5, 0.5], ["Sn", "1g", 0.5, 0, 0.5], ["S", "2m", 0.2215, 0, 0.7009], ["S", "2n", 0.2445, 0.5, 0.2973]], "relaxed_in": "r²SCAN+rVV10", "starting_structure": "a calculated one from the Alexandria database"}, "ground_state": {"method": "r²SCAN+rVV10", "program": "dft", "energy_above_hull_meV_per_atom": 26, "band_gap_eV": 0.66, "magnetic_order": "antiferromagnetic"}, "run_times": {"this_property": ["HSE06 single point with band energies, 2 runs (16 atoms, 18 k-points, bands at 8 k-points, spin-polarised): 6.0 to 51 min each on 16 vCPUs.", "PBEsol+U single point, 3 runs (16 atoms, 6 k-points, spin-polarised): 22 s to 3.3 min each on 4 vCPUs (Intel Xeon), summing to 4.4 min.", "PBEsol+U search for the lowest filling of the orbitals (16 atoms, 6 k-points, spin-polarised, light settings): 7.5 min on 4 vCPUs (Intel Xeon).", "Together these used 16 vCPU-hours."]}}